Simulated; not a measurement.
{"formula": "Cs2AgLaI6", "space_group": "P-3m1", "property": "spin–orbit splittings at the band edges", "method": {"name": "r²SCAN with spin–orbit coupling", "program": "dft", "known_error": "In our tests on 11 semiconductors with no atom heavier than tellurium, r²SCAN's split-off energies were typically 5% under the measured ones (in Carrier and Wei, arXiv:cond-mat/0403409), while its gaps are usually too narrow, and its spin splittings have had only one test against measurement (Sakano et al., arXiv:1205.3005)."}, "notes": ["The bands, and so the gap, were made self-consistent with spin–orbit coupling, with no atom moved.", "The crystal has an inversion, which with time reversal keeps every level twofold, so no band's spins are split.", "Coordinates of k are in the reciprocal axes of the conventional cell.", "The remaining notes are on the crystal's structure and ground state.", "r²SCAN+rVV10 puts Cu's and Ag's filled d levels too high, so such a compound's gap is typically 1 to 2 eV too narrow, and can close."], "structure": {"cell": {"a": 8.431, "c": 7.103}, "sites": [["Cs", "2d", "1/3", "2/3", 0.2501], ["Ag", "1a", 0, 0, 0], ["La", "1b", 0, 0, 0.5], ["I", "6i", 0.1739, 0.8261, 0.76]], "relaxed_in": "r²SCAN+rVV10", "starting_structure": "a calculated one from the Alexandria database"}, "values": {"r²SCAN_gap_without_the_coupling_eV": 2.83, "r²SCAN_gap_with_the_coupling_eV": 2.75, "valence_top_at": "A", "conduction_bottom_at": "near k = (0, 0, 0.17)", "valence_spin_splitting_meV": 0, "valence_spin_splitting_coefficient_α_eV_Å": 0, "conduction_spin_splitting_meV": 0, "conduction_spin_splitting_coefficient_α_eV_Å": 0}, "ground_state": {"method": "r²SCAN+rVV10", "program": "dft", "energy_above_hull_meV_per_atom": 6, "magnetic_order": "none"}, "notes_on_the_results": {"notes": ["Without the coupling, neither edge is a threefold level that lies clear of the other bands, so no split-off energy is given."]}, "run_times": {"this_property": ["r²SCAN single point, 2 runs (10 atoms): 10 s (36 k-points) and 22 s (150 k-points) on 4 vCPUs (Intel Xeon).", "r²SCAN single point with band energies (10 atoms, 36 k-points, bands at 52 k-points): 12 s on 16 vCPUs (Intel Xeon).", "r²SCAN single point with band energies, 2 runs (10 atoms, 36 k-points): 17 s (bands at 9 k-points) and 33 s (bands at 33 k-points) on 4 vCPUs (Intel Xeon).", "r²SCAN+SOC single point with band energies (10 atoms, 36 k-points, with a search for the band edges over many further k-points): 13 s on 16 vCPUs (Intel Xeon).", "Together these used 12 vCPU-minutes."]}}